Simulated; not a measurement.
{"formula": "MgCdS2", "space_group": "P-4m2", "property": "phonon spectrum", "method": {"name": "harmonic phonons by finite displacements in r²SCAN", "program": "The DFT code for the forces and phonopy 4.13 for the dynamical matrices, with our own scripts for the force constants, their interpolation and the sums", "known_error": "In our tests of r²SCAN on insulators without moments, the highest optical frequency at Γ, without any longitudinal shift, was typically 1.3% from the measured one (91 crystals) and the entropy at 298 K 1.2% (62), with nine in ten within about 6 and 4%, but one soft polar mode was 30% too low. Those tests had phonopy's usual interpolation, and not this one, which hasn't been tested against measurement. It's least sure for the softest sound waves, which it can make too stiff or too soft, and so for the displacements, above all in layers, chains or molecules."}, "notes": ["The force constants are from frozen waves at 12 distinct wavevectors, on a superlattice that is at least 16 Å across.", "The LO–TO splitting is from Born charges and ε∞ found by perturbation theory with r²SCAN.", "The optical frequencies at Γ are without the shift of the longitudinal modes.", "The sums over the modes are given whether or not the crystal survives to each temperature, and leave out anharmonicity and thermal expansion.", "An instability between the calculated wavevectors could be missed, as could a weak one to a uniform strain.", "The Debye temperature is that of a Debye spectrum with the same mean frequency, and can lie far from the usual one, which rests on the sound waves.", "The remaining notes are on the crystal's structure and ground state.", "The gap in r²SCAN is typically 20 to 30% too narrow, by our tests."], "values": {"has_imaginary_modes": false, "highest_frequency_cm-1": 405, "optical_frequencies_at_gamma_cm-1": [50, 50, 71, 71, 114, 114, 116, 137, 236, 241, 241, 261, 261, 265, 288, 329, 329, 340, 340, 361, 371], "highest_longitudinal_frequency_at_gamma_cm-1": 405, "frequencies_at_zone_boundary_cm-1": {"Z": [33, 33, 40, 40, 55, 69, 69, 80, 114, 114, 156, 232, 241, 241, 261, 261, 289, 302, 329, 329, 340, 340, 371, 405], "X": [42, 46, 50, 53, 87, 92, 95, 122, 130, 171, 229, 246, 247, 249, 270, 277, 294, 298, 325, 329, 332, 338, 340, 348], "R": [42, 46, 58, 65, 84, 87, 95, 108, 142, 171, 230, 238, 247, 249, 276, 278, 295, 296, 325, 329, 333, 338, 339, 347], "M": [59, 59, 62, 73, 95, 140, 140, 141, 150, 219, 241, 272, 272, 278, 284, 284, 289, 289, 322, 322, 326, 327, 327, 335], "A": [60, 60, 65, 80, 89, 133, 140, 140, 156, 220, 241, 272, 272, 278, 282, 282, 292, 292, 322, 324, 326, 326, 326, 333]}, "dispersion_cm-1": {"(ζ, 0, 0)": {"ζ = 0": [0, 0, 0, 50, 50, 71, 72, 115, 115, 116, 137, 236, 241, 261, 261, 265, 266, 288, 329, 333, 340, 361, 371, 388], "ζ = 1/8*": [18, 31, 47, 49, 57, 71, 82, 113, 115, 126, 153, 233, 241, 260, 261, 268, 274, 285, 329, 333, 339, 355, 362, 388], "ζ = 1/4": [32, 48, 51, 61, 68, 73, 103, 109, 120, 152, 186, 233, 242, 257, 263, 276, 282, 285, 329, 332, 339, 341, 350, 382], "ζ = 3/8*": [40, 46, 52, 57, 80, 83, 102, 119, 125, 169, 215, 242, 245, 252, 269, 277, 287, 294, 327, 329, 333, 338, 339, 366], "ζ = 1/2": [42, 46, 50, 53, 87, 92, 95, 122, 130, 171, 229, 246, 247, 249, 270, 277, 294, 298, 325, 329, 332, 338, 340, 348]}, "(ζ, ζ, 0)": {"ζ = 0": [0, 0, 0, 50, 50, 71, 72, 115, 115, 116, 137, 236, 241, 261, 261, 265, 266, 288, 329, 333, 340, 361, 371, 388], "ζ = 1/8*": [34, 36, 51, 53, 61, 84, 87, 112, 127, 133, 158, 231, 248, 261, 266, 269, 271, 283, 330, 333, 335, 355, 355, 387], "ζ = 1/4": [50, 56, 57, 68, 76, 105, 120, 132, 150, 170, 190, 239, 262, 270, 274, 274, 275, 280, 322, 323, 331, 343, 347, 375], "ζ = 3/8*": [57, 62, 63, 75, 87, 125, 133, 149, 150, 212, 218, 262, 269, 276, 280, 282, 282, 284, 318, 318, 327, 335, 339, 351], "ζ = 1/2": [59, 59, 62, 73, 95, 140, 140, 141, 150, 219, 241, 272, 272, 278, 284, 284, 289, 289, 322, 322, 326, 327, 327, 335]}, "(0, 0, ζ)": {"ζ = 0": [0, 0, 0, 50, 50, 71, 71, 115, 115, 116, 139, 236, 241, 241, 261, 261, 287, 303, 329, 329, 340, 340, 371, 405], "ζ = 1/8*": [10, 10, 16, 49, 49, 71, 71, 110, 115, 115, 143, 235, 241, 241, 261, 261, 287, 302, 329, 329, 340, 340, 371, 405], "ζ = 1/4*": [19, 19, 32, 47, 47, 70, 70, 99, 114, 114, 150, 234, 241, 241, 261, 261, 288, 302, 329, 329, 340, 340, 371, 405], "ζ = 3/8*": [28, 28, 44, 44, 47, 70, 70, 87, 114, 114, 155, 232, 241, 241, 261, 261, 288, 302, 329, 329, 340, 340, 371, 405], "ζ = 1/2": [33, 33, 40, 40, 55, 69, 69, 80, 114, 114, 156, 232, 241, 241, 261, 261, 289, 302, 329, 329, 340, 340, 371, 405]}}, "density_of_states": {"bin_width_cm-1": 25, "percent_of_modes": [0, 5, 13, 6, 7, 7, 3, 2, 3, 6, 12, 12, 4, 16, 3, 1, 0]}, "mean_frequency_cm-1": 211, "mean_frequency_by_element_cm-1": {"Mg": 257, "Cd": 99, "S": 243}, "debye_temperature_of_the_mean_frequency_K": 404, "widest_gap_cm-1": 13, "branch_groups": [{"branches": 18, "range_cm-1": [0, 303], "kinetic_energy_percent": {"S": 52, "Cd": 33, "Mg": 15}}, {"branches": 6, "range_cm-1": [316, 405], "kinetic_energy_percent": {"Mg": 55, "S": 44}}], "zero_point_energy_meV_per_atom": 39.2, "vibrational_free_energy_meV_per_atom": {"50 K": 38, "100 K": 35, "200 K": 17, "298 K": -10, "600 K": -134, "1000 K": -358}, "vibrational_entropy_J_per_K_mol_atoms": {"50 K": 4.1, "100 K": 10.5, "200 K": 22.1, "298 K": 30.7, "600 K": 47.2, "1000 K": 59.7}, "isochoric_heat_capacity_J_per_K_mol_atoms": {"50 K": 6.4, "100 K": 12.9, "200 K": 20.1, "298 K": 22.5, "600 K": 24.3, "1000 K": 24.7}, "isochoric_specific_heat_at_298_K_J_per_g_K": 0.448, "mean_on_site_force_constant_N_per_m": {"Mg": 109, "Cd": 97, "S": 126}, "rms_displacement_along_one_axis_at_298_K_Å": {"Mg": 0.116, "Cd": 0.129, "S": 0.112}, "rms_displacement_along_one_axis_at_0_K_Å": {"Mg": 0.06, "Cd": 0.046, "S": 0.054}, "rms_displacement_by_axis_at_298_K_Å": {"Mg": {"c": 0.12, "perpendicular to c": 0.114}, "Cd": {"c": 0.13, "perpendicular to c": 0.129}, "S": {"c": 0.115, "perpendicular to c": 0.111}}}, "structure": {"cell": {"a": 4.084, "c": 11.513}, "sites": [["Mg", "2g", 0, 0.5, 0.1194], ["Cd", "2g", 0, 0.5, 0.6309], ["S", "1a", 0, 0, 0], ["S", "1d", 0, 0, 0.5], ["S", "2f", 0.5, 0.5, 0.2376]], "relaxed_in": "r²SCAN", "starting_structure": "a calculated one from the Alexandria database"}, "ground_state": {"method": "r²SCAN", "program": "dft", "energy_above_hull_meV_per_atom": 19, "magnetic_order": "none"}, "notes_on_the_results": {"notes": ["For the interpolation, each force constant, apart from the dipoles' part, which is summed by Ewald's method, is shared among its pair's periodic images, with weights that fall as the seventh power of their distance, and the shares are then adjusted to meet Born and Huang's conditions of rotational invariance and zero stress. That leaves the modes at the superlattice's own wavevectors as they were calculated.", "The zone's boundary is listed only where a wave doubles the cell. The softest mode there has 79% of its kinetic energy on Cd and 20% on S, and moves the atoms mostly perpendicular to c. Cd moves furthest.", "The dispersion's lines are in the reciprocal axes of the conventional cell, and run from Γ up to the wave that doubles the primitive cell. A point with * is interpolated, which is least sure for the lowest branches, and can make a real mode imaginary, or an imaginary one real. At ζ = 0 the longitudinal modes have their shift for that direction."]}, "run_times": {"this_property": ["r²SCAN single point, 11 runs (8 atoms, 128 k-points): 15 to 26 s each on 4 vCPUs (AMD EPYC), summing to 4.4 min.", "r²SCAN single point, 69 runs: from 9 s (16 atoms, 64 k-points) to 34 s (32 atoms, 32 k-points) on 16 vCPUs (AMD EPYC), summing to 24 min.", "r²SCAN DFPT permittivity and Born charges with their ground state (8 atoms, 100 k-points, further k-points of its own for the field's response): 14 s on 16 vCPUs (AMD EPYC).", "phonopy, phonon spectrum and thermal properties from given force constants (8 atoms): 2 s on 4 vCPUs (AMD EPYC).", "phonopy, phonon spectrum and thermal properties from given force constants (8 atoms): 4 s on 1 vCPU (Intel Xeon).", "phonopy, phonon density of states from given force constants (8 atoms): 1 s on 1 vCPU (Intel Xeon).", "phonopy, phonon dispersion from given force constants (8 atoms): 1 s on 1 vCPU (Intel Xeon).", "Together these used 6.6 vCPU-hours."]}}